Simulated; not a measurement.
{"formula": "KPbSnBr6", "space_group": "P-31c", "property": "Bader charges", "method": {"name": "r²SCAN+rVV10, with Bader's analysis of the density", "program": "our DFT code", "known_error": "In our tests on over 100 crystals, our DFT code's and VASP's mean charges of an element differed by 0.01 e in the median, and by about 0.3 e at most, in perchlorates, where our DFT code's match a calculation with all the electrons."}, "notes": ["A Bader charge is not an oxidation state: in a salt it's usually smaller, and in an alloy it also counts how the atoms share the space.", "Our own script averages the atoms' charges, and gives any maximum of the density on a bond between two like atoms of a non-metal or metalloid to those atoms.", "The values leave out spin–orbit coupling.", "The remaining notes are on the crystal's structure and ground state.", "Without spin–orbit coupling, the gap in r²SCAN+rVV10 of a compound of Pb, Bi or Po can be far wider than the real one, as it is in PbTe and Bi₂Te₃.", "r²SCAN+rVV10 can choose the wrong magnetic order, or give one to a crystal that really has none."], "caution": "The crystal's structure or ground state is in some doubt; see the notes after the results.", "values": {"mean_charges_e": {"K": 0.85, "Pb": 1.21, "Sn": 1.46, "Br": -0.59}, "mean_basin_volumes_Å3": {"K": 22.3, "Pb": 25.6, "Sn": 18.6, "Br": 42.2}}, "structure": {"cell": {"a": 7.5, "c": 13.463}, "sites": [["K", "2b", 0, 0, 0], ["Pb", "2c", "1/3", "2/3", 0.25], ["Sn", "2d", "2/3", "1/3", 0.25], ["Br", "12i", 0.0247, 0.3773, 0.6278]], "relaxed_in": "r²SCAN+rVV10", "starting_structure": "a calculated one from the Alexandria database"}, "ground_state": {"method": "r²SCAN+rVV10", "program": "our DFT code", "energy_above_hull_meV_per_atom": 95, "magnetic_order": "ferromagnetic", "kind_of_order_is_decided_in_this_method": false}, "notes_on_the_results": {"notes": ["The basins leave out 3% of the cell, where the density is under 0.001 electrons per bohr³.", "The remaining notes are on the crystal's structure and ground state.", "The magnetic order is undecided, since the lowest states are too close to rank with confidence. The spins lie 7.5 Å or more apart and hardly couple, so they would be paramagnetic at all but the lowest temperatures.", "The gap depends on the order: in r²SCAN+rVV10 and on the same k-points, another state, with opposed spins and no net moment, has a gap that is 0.08 eV wider."]}, "run_times": {"this_property": ["Our DFT code, r²SCAN+rVV10 single point with Bader charges (18 atoms, 108 k-points, spin-polarised): 52 s on 16 vCPUs (Intel Xeon)."]}}